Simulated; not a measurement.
{"formula": "CaHfO3", "space_group": "I4/mcm", "property": "orbital make-up of the electronic states", "method": {"name": "r²SCAN, with Löwdin's projections of the states", "program": "our DFT code", "known_error": "In our tests on 61 crystals, our DFT code and VASP agreed within 0.05 eV on a centre and 1 point on a share nine times in ten, but another choice of orbitals often changes a share by 10 to 60% of itself, and typically moves a centre by 0.1 eV, or by 0.3 for an early metal's d and 0.7 for a metal's p."}, "notes": ["Our DFT code projects the states on free atoms' orbitals, made orthogonal by Löwdin's method, and our own script averages over energy, so counts and shares are approximate.", "A shell's centre is the mean energy of the middle 80% of its filled states, over all its element's atoms, and its marks are the means around their 10% and 90% points. Its count includes its share of the bonds, so a formally empty shell has one too.", "What a shell has below the lowest energy that is counted, as in the 2s bands of N, O and F, is left out, so its count can be short.", "Energies are from the valence-band top, and states are counted down to −12 eV. A shell may have gaps between its marks, so its centre is a mean and needn't be a level. Weight in a distant band can pull a mark far out, and the centre too.", "The shares of the highest filled and the lowest empty state are means over any states that are degenerate with them. Those within 0.3 eV can differ, since a flatter band nearby can outweigh that state.", "The rest of the states lies in shells that aren't named, such as most elements' outer s, or in no orbital, as between the atoms. Most metals' empty p shells aren't projected on, so their neighbours' counts and shares take in part of that weight.", "The empty d shell of Ca is projected on for the shares, and not for the counts.", "The d shell of Ca is wide enough to take in part of the neighbours' states, so its weight in the filled states can be too high.", "These states are calculated without spin–orbit coupling, which would split Hf 5d.", "The remaining notes are on the crystal's structure and ground state.", "The gap in r²SCAN is typically 20 to 30% too narrow, by our tests.", "With spin–orbit coupling a gap in r²SCAN is usually too narrow, so it needn't be nearer the real one than the gap without."], "caution": "The crystal's structure or ground state is in some doubt; see the notes after the results.", "structure": {"cell": {"a": 5.623, "c": 8.185}, "sites": [["Ca", "4b", 0, 0.5, 0.25], ["Hf", "4c", 0, 0, 0], ["O", "4a", 0, 0, 0.25], ["O", "8h", 0.1758, 0.6758, 0]], "relaxed_in": "r²SCAN", "starting_structure": "a calculated one from the Open Quantum Materials Database"}, "values": {"filled_shells": {"Hf 5d": {"electrons_per_atom": 1.8, "centre_eV": -3.01, "lower_mark_eV": -4.0, "upper_mark_eV": -1.4}, "O 2p": {"electrons_per_atom": 5.1, "centre_eV": -1.9, "lower_mark_eV": -3.7, "upper_mark_eV": -0.4}}, "shares_within_0.3_eV_of_the_valence_band_top_percent": {"O 2p": 95, "Ca 3d": 2, "Hf 5d": 2, "the rest": 2}, "shares_within_0.3_eV_of_the_conduction_band_bottom_percent": {"Hf 5d": 78, "Ca 3d": 15, "O 2p": 5, "the rest": 1}, "shares_of_the_highest_filled_state_percent": {"O 2p": 97, "Ca 3d": 1, "the rest": 2}, "shares_of_the_lowest_empty_state_percent": {"Hf 5d": 79, "Ca 3d": 15, "O 2p": 5, "the rest": 1}}, "ground_state": {"method": "r²SCAN", "program": "our DFT code", "energy_above_hull_meV_per_atom": 64, "magnetic_order": "none"}, "notes_on_the_results": {"notes": ["The remaining notes are on the crystal's structure and ground state.", "The crystal lies 64 meV per atom above another structure of this formula, one from the Materials Project in space group Pnma."]}, "run_times": {"this_property": ["Our DFT code, r²SCAN single point with density of states, 2 runs (10 atoms, 6×6×6 k-mesh, 14×14×14 k-mesh for the density of states): 10 to 13 s each on 16 vCPUs (AMD EPYC).", "Of these, the runs added for the analysis of the shells (methods run: r²SCAN) used 3.5 vCPU-minutes.", "Of these, the runs added for the analysis of the band edges (methods run: r²SCAN) used 2.7 vCPU-minutes.", "A calculation may also rest on runs that weren't added for it."]}}